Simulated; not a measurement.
{"formula": "CoNbTe2", "space_group": "P2_1/c", "property": "optical response and colour of a metal", "method": {"name": "r²SCAN+rVV10", "program": "dft", "known_error": "In our tests on 21 metals, its reflectance near 633 nm missed the measured one by 4 percentage points in the median, but by 19 to 28 in copper, TiN and AuAl₂, and in an earlier test by 38 in VN."}, "notes": ["The spectrum is that of independent particles, without local fields or spin–orbit coupling. The free electrons' damping isn't calculated, but taken as 0.1 eV. The transitions between bands are smeared by 0.1 eV, and their lifetimes, which would smooth peaks and dips, are left out.", "A reflectance is a flat surface's at normal incidence, and the colour is that of its mirror reflection in daylight. They and ε are means over polarisations. The film is free-standing and has that mean ε, and the sunlight is AM1.5G. The sphere is far smaller than the wavelength, and a value for a range is a mean over photon energy.", "These are the figures of the magnetic order that is given, and can change much with that order. The plasma energy and colour can be far off if the moments are false. Local fields would change ε most for light polarised perpendicular to its layers.", "The lowest plasmon is taken as the first energy at which ε₁ rises through zero with an ε₂ under 2, or under 5 if that zero is sharp. The strongest peak of energy loss can lie far higher. Over 8 eV ε₁ often grazes zero, so the plasmon can be many eV wide, and another zero could have counted. Its energy hasn't been tested against measurement.", "The remaining notes are on the crystal's structure and ground state.", "A real form can lie above another if it is made at high pressure or temperature. DFT can also misrank two forms, as r²SCAN puts rutile above anatase, and hcp Co above bcc.", "r²SCAN+rVV10 can give a metal moments that are too large, or that the real one lacks, and can choose the wrong order."], "structure": {"cell": {"a": 8.267, "b": 6.293, "c": 7.872, "beta": 117.22}, "sites": [["Co", "4e", 0.1122, 0.1487, 0.0575], ["Nb", "4e", 0.0139, 0.5166, 0.8052], ["Te", "4e", 0.2239, 0.7438, 0.634], ["Te", "4e", 0.3167, 0.2489, 0.9085]], "relaxed_in": "r²SCAN+rVV10", "starting_structure": "a measured one from the Crystallography Open Database"}, "values": {"unscreened_plasma_energy_of_free_electrons_eV": 1.43, "least_unscreened_plasma_energy_over_polarisations_eV": 0.83, "polarisation_of_plasmon_and_onset": "in the direction in which the crystal conducts best", "lowest_plasmon_eV": 19.17, "interband_onset_eV": null, "reflectance_percent": {"450 nm": 43, "550 nm": 43, "633 nm": 42, "650 nm": 42}, "permittivity_at_633_nm": {"ε1": 8.7, "ε2": 14}, "interband_ε2": {"0.5 eV": 28, "0.75 eV": 22, "1 eV": 16, "1.25 eV": 15, "1.5 eV": 16, "2 eV": 14, "3 eV": 13, "5 eV": 9.4}, "colour_CIELAB": {"L*": 72, "a*": -2, "b*": 0, "C*": 2}, "sunlight_absorbed_by_an_opaque_piece_percent": 56, "daylight_through_a_10_nm_film_percent": 29, "width_of_hyperbolic_range_eV": 0.0, "absorption_of_a_small_sphere_in_water_um2_per_um3": {"400 to 700 nm": 12, "700 to 1350 nm": 4.8}, "mean_interband_ε2_from_800_to_2500_nm": 19}, "ground_state": {"method": "r²SCAN+rVV10", "program": "dft", "energy_above_hull_meV_per_atom": 76, "magnetic_order": "antiferromagnetic"}, "notes_on_the_results": {"notes": ["The free electrons' plasma energy is 1.43 eV (1.7 along c, 1.6 along b and 0.8 perpendicular to the bc plane). The plasmon is given for light polarised in the direction in which the crystal conducts best. That polarisation's ε₁ first rises through zero at 0.36 eV, but with an ε₂ of 43 that is too damped to count as a plasmon. The lowest zero that is sharp, or has little loss, is the plasmon at 19.17 eV.", "For light polarised in the direction in which the crystal conducts best, the ε₂ of the transitions between bands is already over 1 at 0.3 eV, the lowest energy that is looked at, so no onset is given. A clear window, in which it stays under 1 just above the plasmon, is looked for only where the plasmon lies under 5 eV.", "At 633 nm, by axis, ε is 6.9 + 18i along b, 9.6 + 11i at 40° from c and 9.7 + 12i at 12° from a. Depending on the polarisation, the reflectance runs from 33 to 47%, a contrast of 14 points.", "The absorption of a small sphere of it in water has no strong, clear peak between 0.5 and 5 eV, but rises to 47 μm² per μm³ by 5 eV. The sphere's plasmon needs ε₁ near −3.5 and a small ε₂.", "From 4.91 eV to 6.39 eV, ε₁ is negative for one polarisation and positive for another, and that is the widest of several such stretches. But to count as hyperbolic it has to be larger in size than ε₂ in both, and no such range is 0.05 eV wide. Within that stretch it comes nearest at 5.32 eV, where ε is −1.8 + 7.6i along b and 3.0 + 9.9i at 12° from a.", "The remaining notes are on the crystal's structure and ground state.", "The crystal lies 76 meV per atom above another structure of this formula, one built by analogy with a form of CoTaTe₂, in space group P3m1."]}, "run_times": {"this_property": ["r²SCAN+rVV10 single point with independent-particle optics (16 atoms, 240 k-points, 142 empty bands, spin-polarised): 10 h on 16 vCPUs (AMD EPYC)."]}}